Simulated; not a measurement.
{"formula": "Ca2PdZn4Ga3", "space_group": "P-4m2", "property": "Bader charges", "method": {"name": "r²SCAN, with Bader's analysis of the density", "program": "our DFT code", "known_error": "In our tests on over 100 crystals, our DFT code's and VASP's mean charges of an element differed by 0.01 e in the median, and by about 0.3 e at most, in perchlorates, where our DFT code's match a calculation with all the electrons."}, "notes": ["Sites are numbered by element in the order of the structure's list, and are given only where an element's atoms differ by 0.05 e or more.", "A Bader charge is not an oxidation state: in a salt it's usually smaller, and in an alloy it also counts how the atoms share the space.", "Our own script averages the atoms' charges, and gives any maximum of the density on a bond between two like atoms of a non-metal or metalloid to those atoms.", "Electrons between the atoms, as in an electride, count as an atom's unless the density has a maximum there."], "structure": {"cell": {"a": 4.219, "c": 10.541}, "sites": [["Ca", "2g", 0, 0.5, 0.248], ["Pd", "1a", 0, 0, 0], ["Zn", "1c", 0.5, 0.5, 0.5], ["Zn", "1d", 0, 0, 0.5], ["Zn", "2g", 0, 0.5, 0.869], ["Ga", "1b", 0.5, 0.5, 0], ["Ga", "2g", 0, 0.5, 0.636]], "relaxed_in": "r²SCAN", "starting_structure": "a calculated one from the Alexandria database"}, "values": {"mean_charges_e": {"Ca": 1.41, "Pd": -0.78, "Zn": -0.19, "Ga": -0.44}, "charges_of_unlike_sites_e": {"Ga1": -0.18, "Ga2": -0.56}, "mean_basin_volumes_Å3": {"Ca": 14.4, "Pd": 22.6, "Zn": 18.0, "Ga": 21.4}}, "ground_state": {"method": "r²SCAN", "program": "our DFT code", "energy_above_hull_meV_per_atom": 52, "magnetic_order": "none"}, "run_times": {"this_property": ["Our DFT code, r²SCAN single point with Bader charges (10 atoms, 486 k-points): 38 s on 4 vCPUs (AMD EPYC)."]}}